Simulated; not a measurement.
{"formula": "BC9N2Br2Cl5F2", "space_group": "P-1", "property": "electric field gradients and quadrupole couplings", "method": {"name": "r²SCAN+rVV10", "program": "dft", "known_error": "In our tests on 74 crystals, 83 quadrupole couplings of various elements lay typically 10% from the measured ones, and within 25% four times in five, though small ones can be far off."}, "notes": ["The gradients are for atoms at rest. Vzz is the tensor's principal value of largest size. A coupling is the size of eQVzz/h, for the isotope's tabulated quadrupole moment Q (Stone, IAEA, INDC(NDS)-0833, 2021). A site's number counts its element's sites in the structure's order."], "caution": "Some of these results are doubtful; see the notes after them.", "structure": {"cell": {"a": 8.784, "b": 9.033, "c": 9.602, "alpha": 97.52, "beta": 105.86, "gamma": 107.38}, "sites": [["B", "2i", 0.2339, 0.0172, 0.2896], ["C", "2i", 0.228, 0.7963, 0.0853], ["C", "2i", 0.3391, 0.7478, 0.0255], ["C", "2i", 0.3483, 0.675, 0.4552], ["C", "2i", 0.3777, 0.2478, 0.5249], ["C", "2i", 0.3964, 0.8999, 0.6766], ["C", "2i", 0.4424, 0.8104, 0.5757], ["C", "2i", 0.4623, 0.6388, 0.3935], ["C", "2i", 0.4851, 0.9666, 0.214], ["C", "2i", 0.5008, 0.8551, 0.1046], ["N", "2i", 0.3142, 0.9247, 0.1988], ["N", "2i", 0.3885, 0.1459, 0.4161], ["Br", "2i", 0.1195, 0.5583, 0.3782], ["Br", "2i", 0.3091, 0.1576, 0.9377], ["Cl", "2i", 0.0164, 0.712, 0.0219], ["Cl", "2i", 0.1908, 0.8464, 0.6668], ["Cl", "2i", 0.1961, 0.2347, 0.5579], ["Cl", "2i", 0.2846, 0.586, 0.8868], ["Cl", "2i", 0.42, 0.4869, 0.2489], ["F", "2i", 0.1429, 0.0906, 0.2008], ["F", "2i", 0.1347, 0.9146, 0.3503]], "relaxed_in": "r²SCAN+rVV10", "starting_structure": "a measured one from the Crystallography Open Database"}, "values": {"sites": {"B": {"Vzz_1e21_V_per_m2": -0.24, "asymmetry": 0.97, "isotope": "11B", "quadrupole_coupling_size_MHz": 0.232, "highest_NQR_line_MHz": 0.133}, "C1": {"Vzz_1e21_V_per_m2": -1.72, "asymmetry": 0.99}, "C2": {"Vzz_1e21_V_per_m2": 2.61, "asymmetry": 0.3}, "C3": {"Vzz_1e21_V_per_m2": -2.01, "asymmetry": 0.88}, "C4": {"Vzz_1e21_V_per_m2": 1.73, "asymmetry": 0.99}, "C5": {"Vzz_1e21_V_per_m2": -2.97, "asymmetry": 0.05}, "C6": {"Vzz_1e21_V_per_m2": 1.66, "asymmetry": 0.44}, "C7": {"Vzz_1e21_V_per_m2": 2.55, "asymmetry": 0.32}, "C8": {"Vzz_1e21_V_per_m2": 1.65, "asymmetry": 0.44}, "C9": {"Vzz_1e21_V_per_m2": -2.01, "asymmetry": 0.96}, "N1": {"Vzz_1e21_V_per_m2": 4.91, "asymmetry": 0.64, "isotope": "14N", "quadrupole_coupling_size_MHz": 2.43, "highest_NQR_line_MHz": 2.21}, "N2": {"Vzz_1e21_V_per_m2": 4.93, "asymmetry": 0.64, "isotope": "14N", "quadrupole_coupling_size_MHz": 2.44, "highest_NQR_line_MHz": 2.22}, "Br1": {"Vzz_1e21_V_per_m2": 82.9, "asymmetry": 0.18, "isotope": "79Br", "quadrupole_coupling_size_MHz": 619, "highest_NQR_line_MHz": 311}, "Br2": {"Vzz_1e21_V_per_m2": 82.9, "asymmetry": 0.18, "isotope": "79Br", "quadrupole_coupling_size_MHz": 619, "highest_NQR_line_MHz": 311}, "Cl1": {"Vzz_1e21_V_per_m2": 37.3, "asymmetry": 0.18, "Vzz_axis": "towards a neighbouring C", "isotope": "35Cl", "quadrupole_coupling_size_MHz": 73.7, "highest_NQR_line_MHz": 37.1}, "Cl2": {"Vzz_1e21_V_per_m2": 37.5, "asymmetry": 0.29, "Vzz_axis": "towards a neighbouring C", "isotope": "35Cl", "quadrupole_coupling_size_MHz": 74.1, "highest_NQR_line_MHz": 37.6}, "Cl3": {"Vzz_1e21_V_per_m2": 37.1, "asymmetry": 0.19, "Vzz_axis": "towards a neighbouring C", "isotope": "35Cl", "quadrupole_coupling_size_MHz": 73.3, "highest_NQR_line_MHz": 36.9}, "Cl4": {"Vzz_1e21_V_per_m2": 37.6, "asymmetry": 0.11, "Vzz_axis": "towards a neighbouring C", "isotope": "35Cl", "quadrupole_coupling_size_MHz": 74.3, "highest_NQR_line_MHz": 37.2}, "Cl5": {"Vzz_1e21_V_per_m2": 37.7, "asymmetry": 0.12, "Vzz_axis": "towards a neighbouring C", "isotope": "35Cl", "quadrupole_coupling_size_MHz": 74.4, "highest_NQR_line_MHz": 37.3}, "F1": {"Vzz_1e21_V_per_m2": 14.9, "asymmetry": 0.06}, "F2": {"Vzz_1e21_V_per_m2": 15.1, "asymmetry": 0.05}}}, "ground_state": {"method": "r²SCAN+rVV10", "program": "dft", "energy_above_hull_meV_per_atom": 133, "magnetic_order": "none"}, "notes_on_the_results": {"notes": ["By Löwdin's projections, Cl2's p orbital along the axis of Vzz holds 1.22 electrons, and the two across it 1.90 each on average; Cl4's p orbital along the axis of Vzz holds 1.24 electrons, and the two across it 1.93 each on average; Cl5's p orbital along the axis of Vzz holds 1.24 electrons, and the two across it 1.93 each on average. These counts move charge from anions to cations, so they compare only between sites with like neighbours, and to about 0.03 electron. In our tests such counts followed large changes of a gradient, but not always those of about 10%.", "Where the asymmetry is near 1, Vzz's sign and axis say little.", "The remaining notes are on the crystal's structure and ground state.", "In our tests on crystals of molecules, so narrow a gap in r²SCAN+rVV10 was typically 25 to 40% narrower than HSE06's, which may itself be too narrow."]}, "run_times": {"this_property": ["r²SCAN+rVV10 single point with electric field gradients (42 atoms, 72 k-points): 48 s on 16 vCPUs (Intel Xeon).", "r²SCAN+rVV10 single point (42 atoms, 72 k-points): 53 s on 16 vCPUs (Intel Xeon).", "Together these used 27 vCPU-minutes."]}}